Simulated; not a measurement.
{"formula": "Am2GeMoO8", "space_group": "I-4", "property": "magnetic ground state among collinear orders", "method": {"name": "r²SCAN", "program": "dft", "known_error": "On compounds of Ce, Yb and the actinides in our tests, it told rightly whether a magnet has a net moment or is an antiferromagnet in 29 of 41, and gave moments to 30 of 43 that have no magnetic order."}, "notes": ["The moments are spins alone, and a site's is that within a sphere whose radius is about 0.4 of its atom's shortest bond.", "A label such as Am1 counts that element's sites, in the structure's order.", "The values with spin–orbit coupling rest on a further run, with no atom moved and the spins started along c. All the others leave it out.", "Nearly all the compounds of Am from which the hull is built are copies of like elements' compounds, so a missing competing phase is likelier than usual.", "A partly filled 5f shell has several states in r²SCAN, and a calculation can end in one that is up to 0.1 eV per atom above the lowest, with another gap and another ranking of the magnetic orders. In our tests against measurement, r²SCAN bound trivalent americium too weakly, by about 0.8 eV for each Am atom, and tetravalent by 0.4. So it can make americium divalent where it really isn't.", "The moments on americium are the spins alone, without the orbital moment. In trivalent americium, the usual kind, the orbital moment cancels the spin, so americium may really have no moment.", "r²SCAN puts the filled 5f levels of americium too high and the empty ones too low, so the real gap may be much wider than r²SCAN's, as it was by 1.5 to 2 eV in our tests of three dioxides.", "With spin–orbit coupling a gap in r²SCAN is usually too narrow, so it needn't be nearer the real one than the gap without."], "caution": "Some of these results are doubtful; see the notes after them.", "values": {"magnetic_order": "ferromagnetic", "kind_of_order_is_decided_in_this_method": false, "net_moment_μB_per_formula_unit": 12.0, "magnetisation_T": 0.91, "site_moments_μB": {"Am1": 5.47, "Am2": 5.48, "Mo": 0.07}, "with_spin_orbit": {"sizes_of_spin_moments_μB": {"Am": 5.28}, "net_spin_moment_μB_per_formula_unit": 11.68}, "without_it_on_the_same_k_points": {"sizes_of_spin_moments_μB": {"Am": 5.47}, "net_spin_moment_μB_per_formula_unit": 12.0}, "list_of_orders": [{"order": "spins opposed in 3/4 of the Am1–Am2 pairs at 3.84 Å, half of the Am1–Am1 pairs at 5.21 Å and half of the Am2–Am2 pairs at 5.21 Å", "energy_meV_per_magnetic_atom": -0.3}, {"order": "spins opposed in half of the Am1–Am2 pairs at 3.84 Å, none of the Am1–Am1 pairs at 5.21 Å and all of the Am2–Am2 pairs at 5.21 Å", "energy_meV_per_magnetic_atom": -0.2}, {"order": "parallel spins", "energy_meV_per_magnetic_atom": 0}, {"order": "spins opposed in all of the Am1–Am2 pairs at 3.84 Å, none of the Am1–Am1 pairs at 5.21 Å and none of the Am2–Am2 pairs at 5.21 Å", "energy_meV_per_magnetic_atom": 0.0}]}, "structure": {"cell": {"a": 5.207, "c": 11.297}, "sites": [["Am", "2a", 0, 0, 0], ["Am", "2c", 0, 0.5, 0.25], ["Ge", "2b", 0, 0, 0.5], ["Mo", "2d", 0, 0.5, 0.75], ["O", "8g", 0.1504, 0.2487, 0.8323], ["O", "8g", 0.161, 0.7635, 0.4134]], "relaxed_in": "r²SCAN", "starting_structure": "a guess, made by putting other elements into another crystal's structure, with its cell estimated from like compounds, by learned potentials and a fit to DFT's volumes"}, "ground_state": {"method": "r²SCAN", "program": "dft", "energy_above_hull_meV_per_atom": 0}, "notes_on_the_results": {"notes": ["By their coarse meshes of k-points, the list's energies can be several meV off.", "The lowest orders that were compared lie within 1 meV per magnetic atom of each other, so in this method the crystal would order only below about 10 K, if at all, unless other pairs of spins couple more strongly.", "The magnetic order is undecided, since the lowest states are too close to rank with confidence. One of them has opposed spins and no net moment, and the values are for another.", "No state is clearly lower than this one, of those found from seven collinear starts. The list's distances and energies, per Am, are from rougher runs with fewer k-points, on the structure relaxed from parallel spins. With the full k-points, and relaxed only where that promised a gain, the best other state lies 0.2 meV per Am lower. That is so slight that parallel spins are shown by convention. The gap depends on the order: in r²SCAN and on the same k-points, another state, with opposed spins and no net moment, has a gap that is 0.28 eV wider. The list leaves out further states, from 0.0 up."]}}